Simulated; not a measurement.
{"material": "amorphous Ga₀.₅Si₀.₅O₁.₂₇N₀.₃₂ on 4H-SiC", "family": "amorphous insulators on GaN and silicon carbide", "design": {"channel": "4H-SiC", "host": "Si", "guest": "Ga", "share": 0.5, "nitrogen": 0.2}, "what": "one cell of amorphous Ga₀.₅Si₀.₅O₁.₂₇N₀.₃₂", "formula": "Ga24N16O60Si24", "method": "Quenched from the melt with the learned potential PET-MAD, which also gave the vibrations, and relaxed with its cell in r²SCAN (our DFT code). The gap with vibrations is from one snapshot, so its difference from the gap at rest is noisy. A gap is at Γ. It passes over one filled level for every 20 anions, and up to as many empty ones that are spread over fewer than ten atoms. The optical permittivity is from r²SCAN in VASP.", "check_against_measurements": {"summary": "Barriers for holes were compared with 18 photoemission values from three groups, mostly of simple oxides on GaN. A change of insulator within one group's values was 0.63 eV off, against 1.03 eV for predicting no change, but among the metal oxides alone it was hardly better than predicting no change. Barriers for electrons failed the same check (1.6 eV off, no better than no change), and oxynitrides, the interface's own dipole and the other properties are unchecked.", "properties": {"barrier for holes": {"bar": "missed, with an error in a change of 0.63 eV, where 0.5 was allowed and predicting no change gives 1.03", "least_change_taken_as_resolved": "0.65 eV"}}, "failed": {"barrier for electrons": "an error in a change of 1.63 eV, against a bar of 0.50 and 1.60 for predicting no change"}}, "known_limit": "Against 12 measured cases on GaN and SiC, ten of this method's conduction edges were within about 0.8 eV, as often high as low. MgO's was about 3 eV too low, and that of an oxide of Al and Ti 1.5 eV too high. So a change in the barrier for electrons between insulators was no better than predicting none.", "caveats": ["By our own rule, a cell is partly crystallised if its cations' strongest Bragg peak is over half a perfect crystal's. Glassy ones have 0.15 to 0.4 of it, and some lie between.", "The hybrid's gaps of these glasses can miss those of real films by about 2 eV either way. Silica's is 9.9 eV against a measured 8.9 (Afanas'ev and Stesmans, 2000), and MgO's barriers on GaN are 2.3 eV for holes and 0.1 for electrons, against a measured 1.2 and 2.8 (Supardan and colleagues, 2019)."], "quench_ps": 13.8, "partly_crystallised": false, "density_g_cm3": 3.241, "optical_permittivity_zz": 2.803, "gap_ev": {"r2scan": 2.998, "hse06": 4.008, "dielectric_dependent_pbe0": 5.747, "dielectric_dependent_pbe0_with_vibrations": 5.477}, "cations": {"Ga": {"anions_around": 3.917, "median_bond_angstrom": 1.877}, "Si": {"anions_around": 4.0, "median_bond_angstrom": 1.653}}, "largest_force_left_ev_angstrom": 0.02, "structure_from_learned_potential": {"lattice_angstrom": [[12.131, 0.0, 0.0], [0.0, 12.131, 0.0], [0.0, 0.0, 12.131]], "sites_fractional": [["Ga", 0.1472, 0.8194, 0.0015], ["O", 0.903, 0.0575, 0.4255], ["O", 0.3479, 0.9914, 0.7816], ["O", 0.3378, 0.2736, 0.0726], ["Si", 0.3112, 0.4797, 0.3988], ["Ga", 0.8442, 0.3069, 0.6009], ["O", 0.2395, 0.802, 0.362], ["Si", 0.912, 0.1752, 0.3659], ["Si", 0.0321, 0.1162, 0.6697], ["Si", 0.3168, 0.2464, 0.3553], ["Si", 0.7556, 0.0631, 0.2182], ["O", 0.4343, 0.2786, 0.3019], ["O", 0.9796, 0.4869, 0.0321], ["O", 0.0347, 0.2156, 0.3654], ["O", 0.5743, 0.4663, 0.6342], ["Ga", 0.5051, 0.3909, 0.3683], ["Si", 0.6864, 0.2008, 0.0372], ["O", 0.1123, 0.969, 0.4374], ["Ga", 0.8074, 0.8196, 0.1511], ["Si", 0.2795, 0.0304, 0.1156], ["N", 0.0058, 0.6825, 0.3515], ["Si", 0.2195, 0.2404, 0.1335], ["O", 0.2452, 0.1895, 0.2555], ["N", 0.7729, 0.9282, 0.2529], ["O", 0.1522, 0.1466, 0.6228], ["O", 0.3007, 0.5611, 0.7979], ["O", 0.9486, 0.2187, 0.6548], ["Si", 0.7571, 0.9838, 0.9668], ["O", 0.6384, 0.3779, 0.284], ["O", 0.2587, 0.3065, 0.8263], ["O", 0.7379, 0.3022, 0.1075], ["O", 0.2869, 0.9521, 0.0028], ["O", 0.3903, 0.5131, 0.2842], ["Si", 0.2465, 0.6795, 0.8068], ["O", 0.7118, 0.2115, 0.9087], ["O", 0.1061, 0.6626, 0.7967], ["O", 0.0508, 0.7042, 0.0175], ["N", 0.1069, 0.7846, 0.5516], ["O", 0.1194, 0.5641, 0.186], ["Ga", 0.3945, 0.2568, 0.8302], ["Si", 0.3828, 0.9797, 0.9072], ["N", 0.2988, 0.9306, 0.5469], ["N", 0.7301, 0.6426, 0.6518], ["Si", 0.5101, 0.5493, 0.5457], ["Ga", 0.0306, 0.5958, 0.9194], ["Ga", 0.2811, 0.4425, 0.8847], ["O", 0.2879, 0.7644, 0.7187], ["Ga", 0.101, 0.3367, 0.3109], ["Ga", 0.6754, 0.5361, 0.7413], ["Si", 0.1967, 0.8632, 0.4791], ["O", 0.1353, 0.8164, 0.1633], ["O", 0.7655, 0.5064, 0.1639], ["O", 0.8147, 0.5489, 0.4456], ["N", 0.9488, 0.6535, 0.5871], ["O", 0.8225, 0.2571, 0.4385], ["Ga", 0.6567, 0.3118, 0.8188], ["O", 0.8656, 0.0208, 0.8972], ["O", 0.6695, 0.7642, 0.8292], ["Si", 0.5836, 0.868, 0.8405], ["Ga", 0.2448, 0.0744, 0.5349], ["O", 0.004, 0.4461, 0.3442], ["N", 0.7295, 0.0729, 0.0764], ["O", 0.4877, 0.6649, 0.6061], ["O", 0.2291, 0.5811, 0.4197], ["Ga", 0.5742, 0.3138, 0.6135], ["Ga", 0.7789, 0.8591, 0.3896], ["O", 0.3306, 0.1637, 0.4571], ["Ga", 0.4056, 0.7458, 0.0069], ["Ga", 0.6159, 0.7487, 0.6325], ["N", 0.4201, 0.4615, 0.4863], ["O", 0.2645, 0.9604, 0.2246], ["O", 0.8396, 0.4543, 0.6395], ["O", 0.6554, 0.9775, 0.8746], ["Si", 0.6752, 0.4098, 0.1565], ["O", 0.9846, 0.0045, 0.6105], ["Si", 0.6189, 0.7033, 0.3927], ["O", 0.0626, 0.9287, 0.9543], ["Ga", 0.684, 0.2456, 0.3658], ["Ga", 0.4125, 0.6549, 0.2505], ["N", 0.3461, 0.7511, 0.156], ["Si", 0.4326, 0.1807, 0.0562], ["Si", 0.9803, 0.9644, 0.8582], ["O", 0.5205, 0.7336, 0.3117], ["O", 0.4831, 0.6163, 0.9747], ["Ga", 0.367, 0.8835, 0.6755], ["O", 0.4145, 0.1229, 0.9285], ["Ga", 0.8588, 0.6135, 0.3176], ["Ga", 0.0368, 0.6993, 0.1803], ["O", 0.5333, 0.8629, 0.7089], ["Ga", 0.0965, 0.5593, 0.3576], ["N", 0.4718, 0.87, 0.9289], ["Ga", 0.0272, 0.746, 0.6862], ["O", 0.5172, 0.2599, 0.7468], ["O", 0.1896, 0.1215, 0.076], ["O", 0.5726, 0.4527, 0.0828], ["O", 0.0413, 0.0627, 0.7928], ["Si", 0.9816, 0.968, 0.4838], ["O", 0.5962, 0.5817, 0.4433], ["O", 0.4296, 0.406, 0.9213], ["Si", 0.9926, 0.737, 0.4814], ["O", 0.7357, 0.7156, 0.326], ["O", 0.9411, 0.8397, 0.7945], ["O", 0.2621, 0.7363, 0.9323], ["N", 0.882, 0.6836, 0.1696], ["Si", 0.1031, 0.4657, 0.0925], ["O", 0.5547, 0.2235, 0.0584], ["O", 0.8584, 0.1509, 0.2451], ["N", 0.6383, 0.4616, 0.8669], ["Ga", 0.8539, 0.5744, 0.0624], ["O", 0.8682, 0.6223, 0.9108], ["O", 0.4054, 0.0761, 0.1312], ["Ga", 0.8171, 0.7664, 0.8823], ["O", 0.5836, 0.29, 0.4693], ["O", 0.6582, 0.1207, 0.2916], ["O", 0.7109, 0.2803, 0.6757], ["N", 0.9084, 0.8505, 0.4665], ["Si", 0.5297, 0.4913, 0.9593], ["O", 0.169, 0.4959, 0.9757], ["Si", 0.8337, 0.5753, 0.5757], ["Si", 0.2532, 0.8282, 0.2314], ["N", 0.7858, 0.8526, 0.0072], ["O", 0.6459, 0.8034, 0.4839], ["N", 0.1283, 0.3422, 0.1477], ["N", 0.2404, 0.3625, 0.3797]]}, "structure_after_r2scan": {"lattice_angstrom": [[12.453, 0.267, 0.48], [0.267, 12.187, -0.136], [0.48, -0.136, 11.946]], "sites_fractional": [["Ga", 0.1467, 0.8157, 0.9967], ["O", 0.8947, 0.0703, 0.4235], ["O", 0.3495, 0.9764, 0.7744], ["O", 0.3502, 0.2595, 0.0645], ["Si", 0.3059, 0.4921, 0.4058], ["Ga", 0.8456, 0.3126, 0.5945], ["O", 0.2282, 0.7989, 0.3563], ["Si", 0.9168, 0.1815, 0.357], ["Si", 0.016, 0.119, 0.6663], ["Si", 0.3241, 0.2549, 0.3568], ["Si", 0.7666, 0.0677, 0.2241], ["O", 0.4412, 0.2855, 0.3039], ["O", 0.9929, 0.4827, 0.0428], ["O", 0.0362, 0.2189, 0.3555], ["O", 0.5634, 0.4745, 0.636], ["Ga", 0.503, 0.3939, 0.3763], ["Si", 0.6902, 0.1917, 0.0346], ["O", 0.0834, 0.9592, 0.4211], ["Ga", 0.8088, 0.8125, 0.167], ["Si", 0.2807, 0.025, 0.1122], ["N", 0.0005, 0.692, 0.3547], ["Si", 0.2325, 0.2407, 0.1356], ["O", 0.2596, 0.1963, 0.2587], ["N", 0.7767, 0.9336, 0.2636], ["O", 0.1275, 0.1548, 0.6029], ["O", 0.3111, 0.558, 0.7834], ["O", 0.9352, 0.2264, 0.6682], ["Si", 0.7711, 0.9744, 0.9791], ["O", 0.6369, 0.3901, 0.2841], ["O", 0.2751, 0.3053, 0.8206], ["O", 0.7268, 0.2978, 0.1033], ["O", 0.2899, 0.9474, 0.9963], ["O", 0.3759, 0.5261, 0.2848], ["Si", 0.2455, 0.6723, 0.7979], ["O", 0.7206, 0.2018, 0.9028], ["O", 0.1117, 0.6479, 0.7935], ["O", 0.0552, 0.7036, 0.0172], ["N", 0.0868, 0.7907, 0.5514], ["O", 0.1227, 0.5663, 0.19], ["Ga", 0.4056, 0.2526, 0.8385], ["Si", 0.3904, 0.9664, 0.8978], ["N", 0.2625, 0.9378, 0.5358], ["N", 0.7201, 0.6431, 0.6548], ["Si", 0.5033, 0.561, 0.5504], ["Ga", 0.042, 0.5875, 0.9241], ["Ga", 0.2922, 0.4435, 0.8751], ["O", 0.2634, 0.7573, 0.7006], ["Ga", 0.1108, 0.3423, 0.3237], ["Ga", 0.6695, 0.5318, 0.7389], ["Si", 0.1694, 0.8665, 0.4695], ["O", 0.1341, 0.815, 0.1592], ["O", 0.7473, 0.5088, 0.1369], ["O", 0.8129, 0.5577, 0.4479], ["N", 0.9413, 0.6544, 0.5906], ["O", 0.8275, 0.2729, 0.4312], ["Ga", 0.6638, 0.3013, 0.817], ["O", 0.8725, 0.0126, 0.8974], ["O", 0.6852, 0.7477, 0.8698], ["Si", 0.6082, 0.8572, 0.8548], ["Ga", 0.2358, 0.087, 0.5231], ["O", 0.0121, 0.4524, 0.3628], ["N", 0.7414, 0.0724, 0.0837], ["O", 0.4841, 0.6775, 0.6173], ["O", 0.2139, 0.5863, 0.4383], ["Ga", 0.5765, 0.3223, 0.6192], ["Ga", 0.7617, 0.8664, 0.4016], ["O", 0.3334, 0.1683, 0.4563], ["Ga", 0.4069, 0.7423, 0.9979], ["Ga", 0.614, 0.7512, 0.631], ["N", 0.4151, 0.4814, 0.4873], ["O", 0.2522, 0.9592, 0.2224], ["O", 0.8328, 0.4584, 0.6397], ["O", 0.6672, 0.964, 0.9039], ["Si", 0.6657, 0.4119, 0.148], ["O", 0.9625, 0.015, 0.6082], ["Si", 0.6124, 0.7075, 0.3868], ["O", 0.0758, 0.9256, 0.937], ["Ga", 0.6932, 0.2644, 0.3656], ["Ga", 0.4115, 0.661, 0.2474], ["N", 0.3462, 0.7516, 0.1506], ["Si", 0.4411, 0.1593, 0.0497], ["Si", 0.987, 0.9563, 0.8517], ["O", 0.5209, 0.7299, 0.303], ["O", 0.4806, 0.6089, 0.9706], ["Ga", 0.305, 0.89, 0.6673], ["O", 0.4248, 0.1055, 0.9187], ["Ga", 0.8633, 0.6247, 0.325], ["Ga", 0.0379, 0.6987, 0.1809], ["O", 0.5922, 0.8704, 0.7222], ["Ga", 0.0933, 0.5688, 0.3684], ["N", 0.4783, 0.8606, 0.9228], ["Ga", 0.0294, 0.7306, 0.6876], ["O", 0.5286, 0.2533, 0.7501], ["O", 0.198, 0.1238, 0.082], ["O", 0.5591, 0.4435, 0.084], ["O", 0.0423, 0.0549, 0.7808], ["Si", 0.9586, 0.9728, 0.4814], ["O", 0.5936, 0.5906, 0.4453], ["O", 0.4303, 0.4037, 0.9206], ["Si", 0.9753, 0.7474, 0.4884], ["O", 0.7321, 0.7217, 0.3213], ["O", 0.951, 0.8301, 0.7971], ["O", 0.2657, 0.7346, 0.9201], ["N", 0.888, 0.6736, 0.1741], ["Si", 0.1131, 0.4657, 0.0971], ["O", 0.558, 0.2005, 0.0526], ["O", 0.8692, 0.1516, 0.2376], ["N", 0.6377, 0.4511, 0.8635], ["Ga", 0.8613, 0.5663, 0.0657], ["O", 0.8877, 0.6129, 0.9144], ["O", 0.405, 0.0596, 0.1261], ["Ga", 0.8294, 0.7557, 0.8955], ["O", 0.582, 0.299, 0.4715], ["O", 0.6717, 0.1345, 0.3024], ["O", 0.7119, 0.2856, 0.6648], ["N", 0.8856, 0.8581, 0.4775], ["Si", 0.5274, 0.4832, 0.9586], ["O", 0.177, 0.4956, 0.9734], ["Si", 0.8298, 0.5799, 0.5798], ["Si", 0.2456, 0.8271, 0.2244], ["N", 0.812, 0.8491, 0.0216], ["O", 0.6296, 0.8088, 0.4808], ["N", 0.1445, 0.3467, 0.1548], ["N", 0.245, 0.3705, 0.3889]]}, "run_times": ["r²SCAN and HSE06 on the channel's crystal in our DFT code (8 atoms): 8 s on 16 vCPUs (Intel Xeon).", "melt, quench and vibrations of the glass with PET-MAD, 6 runs (124 atoms): 2,736 to 2,881 s each on 4 vCPUs (AMD EPYC).", "r²SCAN relaxation of the glass in our DFT code, 6 runs (124 atoms): 181 to 473 s each on 16 vCPUs (AMD EPYC, Intel Xeon).", "levels of the glass in our DFT code, once with HSE06 and twice with dielectric-dependent PBE0, 6 runs (124 atoms): 323 to 810 s each on 16 vCPUs (AMD EPYC, Intel Xeon).", "melt and quench of the insulator on the channel with PET-MAD, 10 runs (293 atoms): 698 to 1,502 s each on 16 vCPUs (AMD EPYC, Intel Xeon).", "r²SCAN relaxation of the stack in our DFT code, 10 runs (389 atoms): 133 to 384 s each on 16 vCPUs (AMD EPYC, Intel Xeon)."]}